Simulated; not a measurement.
{"formula": "Ca11Fe2N10", "space_group": "Cm", "property": "orbital make-up of the electronic states", "method": {"name": "r²SCAN, with Löwdin's projections of the states", "program": "our DFT code", "known_error": "In our tests on 61 crystals, our DFT code and VASP agreed within 0.05 eV on a centre and 1 point on a share nine times in ten, but another choice of orbitals often changes a share by 10 to 60% of itself, and typically moves a centre by 0.1 eV, or by 0.3 for an early metal's d and 0.7 for a metal's p."}, "notes": ["Our DFT code projects the states on free atoms' orbitals, made orthogonal by Löwdin's method, and our own script averages over energy, so counts and shares are approximate.", "A shell's centre is the mean energy of the middle 80% of its filled states, over all its element's atoms, and its marks are the means around their 10% and 90% points. Its count includes its share of the bonds, so a formally empty shell has one too.", "What a shell has below the lowest energy that is counted, as in the 2s bands of N, O and F, is left out, so its count can be short.", "Energies are from the valence-band top, and states are counted down to −12 eV. A shell may have gaps between its marks, so its centre is a mean and needn't be a level. Weight in a distant band can pull a mark far out, and the centre too.", "The shares of the highest filled and the lowest empty state are means over any states that are degenerate with them. Those within 0.3 eV can differ, since a flatter band nearby can outweigh that state.", "The rest of the states lies in shells that aren't named, such as most elements' outer s, or in no orbital, as between the atoms. Most metals' empty p shells aren't projected on, so their neighbours' counts and shares take in part of that weight.", "The empty d shell of Ca is projected on for the shares, and not for the counts.", "The d shell of Ca is wide enough to take in part of the neighbours' states, so its weight in the filled states can be too high.", "The remaining notes are on the crystal's structure and ground state.", "r²SCAN can choose the wrong magnetic order, or give one to a crystal that really has none."], "caution": "The crystal's structure or ground state is in some doubt; see the notes after the results.", "structure": {"cell": {"a": 6.299, "b": 10.379, "c": 12.311, "beta": 94.23}, "sites": [["Ca", "2a", 0, 0, 0], ["Ca", "2a", 0.201, 0, 0.3651], ["Ca", "2a", 0.4272, 0, 0.6211], ["Ca", "4b", 0.0271, 0.1933, 0.6135], ["Ca", "4b", 0.1055, 0.3048, 0.3818], ["Ca", "4b", 0.4068, 0.2082, 0.8672], ["Ca", "4b", 0.4541, 0.1994, 0.1214], ["Fe", "2a", 0.7825, 0, 0.2432], ["Fe", "2a", 0.8398, 0, 0.7507], ["N", "2a", 0.1048, 0, 0.7295], ["N", "2a", 0.5129, 0, 0.2537], ["N", "4b", 0.1619, 0.1978, 0.9972], ["N", "4b", 0.2025, 0.3567, 0.7342], ["N", "4b", 0.3157, 0.1661, 0.4969], ["N", "4b", 0.4138, 0.3578, 0.2673]], "relaxed_in": "r²SCAN", "starting_structure": "a calculated one from the Alexandria database"}, "values": {"filled_shells": {"Fe 3d": {"electrons_per_atom": 6.2, "centre_eV": -3.47, "lower_mark_eV": -5.2, "upper_mark_eV": -0.9}, "N 2p": {"electrons_per_atom": 4.6, "centre_eV": -2.15, "lower_mark_eV": -4.4, "upper_mark_eV": -0.7}}, "shares_within_0.3_eV_of_the_valence_band_top_percent": {"N 2p": 77, "Ca 3d": 17, "Fe 3d": 3, "the rest": 3}, "shares_within_0.3_eV_of_the_conduction_band_bottom_percent": {"N 2p": 38, "Fe 3d": 33, "Ca 3d": 19, "the rest": 11}, "shares_of_the_highest_filled_state_percent": {"N 2p": 79, "Ca 3d": 16, "Fe 3d": 3, "the rest": 2}, "shares_of_the_lowest_empty_state_percent": {"N 2p": 37, "Fe 3d": 34, "Ca 3d": 19, "the rest": 10}}, "ground_state": {"method": "r²SCAN", "program": "our DFT code", "energy_above_hull_meV_per_atom": 38, "magnetic_order": "ferrimagnetic", "kind_of_order_is_decided_in_this_method": false}, "notes_on_the_results": {"notes": ["The remaining notes are on the crystal's structure and ground state.", "Learned potentials relaxed some other structures of this formula and put them higher, and DFT didn't calculate them, so one may still be lower.", "The magnetic order is undecided, since the lowest states are too close to rank with confidence. Its opposed Fe moments are equal, as in an antiferromagnet, and it counts as ferrimagnetic only because no symmetry relates their sites.", "The gap depends on the order: in r²SCAN and on the same k-points, another state, with a net moment of 4.0 μB per formula unit, has a gap that is 0.06 eV narrower.", "Without a U, the gap in r²SCAN of a compound with moments on an open d shell can be several times too narrow."]}, "run_times": {"this_property": ["Our DFT code, r²SCAN single point with density of states, 2 runs (23 atoms, 108 k-points, 605-point k-mesh for the density of states, spin-polarised): 4.9 to 5.8 min each on 16 vCPUs (AMD EPYC).", "Of these, the runs added for the analysis of the shells (methods run: r²SCAN) used 93 vCPU-minutes.", "Of these, the runs added for the analysis of the band edges (methods run: r²SCAN) used 78 vCPU-minutes.", "A calculation may also rest on runs that weren't added for it."]}}